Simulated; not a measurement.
{"formula": "PbMg3(CO3)4", "space_group": "R32", "property": "band gap", "method": {"name": "HSE06, without phonons or spin–orbit coupling, but for the values that name the coupling", "program": "dft", "known_error": "In our tests on 56 compounds of Tl, Pb or Bi, HSE06 without spin–orbit coupling missed the measured gap by 0.5 eV on average, and was usually too wide."}, "notes": ["HSE06's band edges were sought on its k-mesh, at points where the ground state's bands lie at or near their edges, and where its own levels pointed to a narrower gap. So a place that symmetry doesn't fix is usually taken from those bands, and is only rough.", "The change that spin–orbit coupling makes to the gap is from HSE06 made self-consistent with it.", "In our tests on 16 gaps under 4 eV, HSE06 with the coupling was 0.2 eV narrower than measured on average, and it can be 1 eV narrower in an ionic crystal.", "Coordinates of k are in the reciprocal axes of the conventional cell."], "values": {"band_gap_eV": 6.07, "gap_type": "direct", "valence_top_at": "near zone-boundary point k = (1, 0, 0)", "conduction_bottom_at": "near zone-boundary point k = (1, 0, 0)", "least_direct_gap_eV": 6.07, "band_gap_with_spin_orbit_eV": 5.2, "least_direct_gap_with_spin_orbit_eV": 5.2}, "structure": {"cell": {"a": 9.604, "c": 7.93}, "sites": [["Pb", "3a", 0, 0, 0], ["Mg", "9d", 0.5473, 0, 0], ["C", "3b", 0, 0, 0.5], ["C", "9e", 0.4522, 0, 0.5], ["O", "9e", 0.5872, 0, 0.5], ["O", "9e", 0.8657, 0, 0.5], ["O", "18f", 0.0119, 0.2138, 0.1926]], "relaxed_in": "r²SCAN", "starting_structure": "a calculated one from the Alexandria database"}, "ground_state": {"method": "r²SCAN", "program": "dft", "energy_above_hull_meV_per_atom": 13, "band_gap_eV": 5.06, "band_gap_with_spin_orbit_eV": 4.23, "magnetic_order": "none"}, "notes_on_the_results": {"notes": ["The conduction bands are as low at a point near k = (0, 1, 0.2), to within 0.01 eV."]}, "run_times": {"this_property": ["HSE06 single point with band energies, 2 runs (20 atoms, 3×3×3 k-mesh): 24 s (bands at 4 k-points) and 67 s (bands at 1 k-point) on 16 vCPUs (Intel Xeon).", "HSE06+SOC single point with band energies (20 atoms, 3×3×3 k-mesh, bands at 1 k-point): 2.8 min on 16 vCPUs (Intel Xeon).", "Together these used 69 vCPU-minutes."]}}